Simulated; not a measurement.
{"formula": "LiTaO3", "space_group": "R3c", "property": "a dopant's or impurity's charge states, levels and formation energy", "of": {"defect": "Hf on Li's site"}, "series": ["Guests on Li's site in LiTaO3 (R3c)", "Hf on Li's site in different crystals"], "results": {"r²SCAN": {"method": {"name": "r²SCAN supercell at one k-point, searched from several starting structures in PBEsol, corrected for its size, and set against HSE06's band edges, with the energies of the states that are stable or nearly so from a larger supercell of 190 atoms", "program": "VASP 6.6.1 for the supercells and the alignment of the band edges, and our DFT code for the host's permittivities, gap in HSE06 and competing phases, with our own scripts for the search, the relaxations and the size correction", "known_error": "As it's run here, against 33 measured levels of 4d and 5d metals on a site (21 in Si or Ge), this method was 0.18 eV off on average, or 14% of the gap (35% at worst), and mostly too high, where guessing mid-gap is 26% off. Any that it didn't find in the gap (5) count as at its edge. That passed our mark. The tests of the method as it's run here weren't blind: the calculation, and our rules for which values count, were refined after results on those cases had been seen, though nothing was fitted to them. Formation energies were checked only for 8 interstitial 3d metals in Si, and were 0.43 eV (16%) from measured ones on average, and mostly too low.", "formation_energies": "They are VASP's, all raised by 0.16 eV, which is our DFT code's difference from it on single points at a charge of +3, each with its own elements. That is because VASP's PAW files here are lighter."}, "values": {"host_band_gap_in_HSE06_eV": 5.44, "stable_charges": [3, 2], "further_charges_may_be_stable": true, "transition_levels": [{"charges": "+3/+2", "above_valence_band_eV": null, "below_conduction_band_eV": null}], "formation_energy_with_fermi_level_at_valence_band_top_eV": {"+3": -11.7, "+2": null}, "formation_energy_with_fermi_level_in_mid_gap_eV": -3.55, "growth_for_these_energies": {"favours_the_defect": "most", "chemical_potentials_from_elements_at_0_K_eV": {"Hf": -2.6, "Li": -1.46}, "in_equilibrium_with": ["solid LiTaO₂ (structure by analogy)", "solid LiTa₃O₆ (structure from our own calculations)", "solid HfO₂ from the Materials Project"]}, "unpaired_electrons": {"+3": 0, "+2": 1}}, "bader_charges": {"method": "Bader's partition of r²SCAN's density in our DFT code, on VASP's structures and spins, in units of e. They are usually much smaller than formal charges.", "by_the_cell's_charge": {"+3": {"guest": 2.71, "atom_that_it_replaces": 0.91, "nearest_neighbours": [{"element": "O", "count": 6, "mean_charge": -1.34, "in_the_perfect_crystal": -1.32}]}}}, "second_code": {"method": "Our DFT code repeated the stable states in r²SCAN as single points on VASP's structures and spins, with its own PAW files and its own energies of the elements. It then searched each for a lower electronic state, with the spin free and the atoms held. The structures, the band edges, any change in a larger supercell and any hydrogen-like estimate are taken from the first calculation, so those aren't checked. For a localised carrier only the closed shell at its structure was repeated, since its energy is taken from that.", "formation_energy_from_the_elements_in_mid_gap": {"VASP_eV": -4.84, "dft_eV": -4.68, "difference_as_percent": 3.2}, "search_by_charge": {"+3": "It found no state more than 0.05 eV lower."}}}, "HSE06": {"method": {"name": "HSE06 supercell at one k-point, with the atoms relaxed from where r²SCAN left them after a search in PBEsol, and corrected for its size, with r²SCAN's changes of energy in a larger supercell of 190 atoms", "program": "Our DFT code, after the semilocal runs in VASP 6.6.1, with our own scripts for the search, the relaxations and the size correction", "known_error": "As it's run here, against 33 measured levels of 4d and 5d metals on a site (21 in Si or Ge), this method was 0.12 eV off on average, or 10% of the gap (32% at worst), and mostly too high, where guessing mid-gap is 26% off. Any that it didn't find in the gap (6) count as at its edge. That passed our mark. The tests of the method as it's run here weren't blind: the calculation, and our rules for which values count, were refined after results on those cases had been seen, though nothing was fitted to them."}, "values": {"host_band_gap_eV": 5.43, "stable_charges": null, "transition_levels": [{"charges": "+3/+2", "above_valence_band_eV": 5.17, "below_conduction_band_eV": 0.26}, {"charges": "+2/+1", "above_valence_band_eV": null, "below_conduction_band_eV": null}, {"charges": "+1/0", "above_valence_band_eV": null, "below_conduction_band_eV": null}], "capture_of_a_carrier": {"charge_before": 2, "captures": "hole", "zero_phonon_line_eV": 5.17, "relaxation_energy_eV": 1.07, "mean_phonon_energy_meV": 75, "huang_rhys_factor": 14.4, "classical_barrier_to_nonradiative_capture_eV": 3.91, "emission_peak_if_radiative_eV": 4.1, "emission_width_at_300_K_eV": 0.71}}}, "DD-RSH-CAM": {"method": {"name": "DD-RSH-CAM supercell at one k-point, with the atoms relaxed from where r²SCAN left them after a search in PBEsol, and corrected for its size, with r²SCAN's changes of energy in a larger supercell of 190 atoms", "program": "Our DFT code, after the semilocal runs in VASP 6.6.1, with our own scripts for the search, the relaxations and the size correction", "known_error": "As it's run here, against 31 measured levels of 4d and 5d metals on a site (21 in Si or Ge), this method was 0.17 eV off on average, or 13% of the gap (32% at worst), and mostly too high, where guessing mid-gap is 25% off. Any that it didn't find in the gap (6) count as at its edge. That passed our mark. It gave no value for 2 more. The tests of the method as it's run here weren't blind: the calculation, and our rules for which values count, were refined after results on those cases had been seen, though nothing was fitted to them."}, "values": {"host_band_gap_eV": 6.54, "stable_charges": null, "transition_levels": [{"charges": "+3/+2", "above_valence_band_eV": 5.98, "below_conduction_band_eV": 0.56}, {"charges": "+2/+1", "above_valence_band_eV": null, "below_conduction_band_eV": null}, {"charges": "+1/0", "above_valence_band_eV": null, "below_conduction_band_eV": null}], "capture_of_a_carrier": {"charge_before": 2, "captures": "hole", "zero_phonon_line_eV": 5.98, "relaxation_energy_eV": 1.16, "mean_phonon_energy_meV": 80, "huang_rhys_factor": 14.5, "classical_barrier_to_nonradiative_capture_eV": 5.02, "emission_peak_if_radiative_eV": 4.82, "emission_width_at_300_K_eV": 0.75}}}}, "agreement": "This defect has no settled list of stable charges in HSE06 or DD-RSH-CAM, so the functionals aren't compared on those, or on whether it has donor or acceptor levels. The one level that can be compared is (+3/+2): HSE06 and DD-RSH-CAM put it 95% and 91% of the way up their gaps, and differ by 4% of the gap. Levels that aren't settled in r²SCAN, HSE06 and DD-RSH-CAM are left out of this comparison, and may differ more. These results aren't independent: the hybrids start from r²SCAN's structures and spins, or from each other's, and try no other charge, and r²SCAN takes HSE06's band edges.", "formation_energy_from_the_elements_in_mid_gap": {"about": "The guest comes from its element at 0 K, and any atom that it replaces returns to its own, so no compound limits their chemical potentials. The Fermi level is in the middle of HSE06's gap, and each method has its own lowest charge there. The elements have r²SCAN's structures and magnetic orders in each method, but for weak moments and moves worth under 0.05 eV, and any change that r²SCAN found in a larger supercell is added in each. Unless it's noted otherwise, the r²SCAN and rev-vdW-DF2 values are VASP's, shifted by our DFT code's difference from it on single points in r²SCAN. The HSE06 value comes from the same code and supercells as its levels, with no dispersion forces. The rev-vdW-DF2 value comes from single points in VASP on r²SCAN's structures and spins, at each charge within 0.5 eV of the lowest in r²SCAN. HSE06's and rev-vdW-DF2's formation energies haven't been checked against measurements. HSE06's value rests on elemental Hf, and a hybrid is poorly suited to a metal with partly filled d bands.", "r²SCAN": {"program": "VASP, shifted towards our DFT code", "charge": 3, "energy_eV": -4.68}, "HSE06": {"program": "our DFT code", "charge": 3, "energy_eV": -4.75, "by_charge_with_fermi_level_at_valence_band_top_eV": {"+3": -12.89, "+2": -7.72}}, "rev-vdW-DF2": {"program": "VASP, shifted towards our DFT code", "charge": 3, "energy_eV": -4.17}, "agreement": {"on_the_sign": "they agree", "spread_eV": 0.58, "spread_as_percent_of_the_mean_size": 13}}, "explaining_quantities": {"about": "These are for the first supercell, and the charges that came out stable, except those whose energy is only an estimate. Each functional relaxes from the last one's structure, and stops once it's predicted to gain under 8 meV more (16 in r²SCAN, after its first step), so distances may be a few hundredths of an Å off its own minimum, or still the last one's. One k-point can split bonds that should be equal, by as much as 6% for a soft centre in a narrow gap, and so a splitting of that size doesn't show a real distortion. A guest's move off its site may be false too. Orbitals are Kohn–Sham ones at the supercell's one k-point, which misses the band edges, and count from that functional's own valence-band top with no correction for the cell's charge, so they aren't transition levels. The nearest atoms needn't all be bonded.", "host_band_edges_on_r²SCAN's_structure_with_the_mean_potentials_aligned": {"r²SCAN": {"valence_band_top_eV": 0.0, "conduction_band_bottom_eV": 4.33}, "HSE06": {"valence_band_top_eV": -0.72, "conduction_band_bottom_eV": 4.71}}, "host_static_permittivity_in_r²SCAN_principal_values": [34.2, 39.5, 39.5], "r²SCAN": {"moments_and_shares": "within VASP's atomic spheres", "nearest_atoms_of_the_replaced_atom_Å": {"O": [2.03, 2.03, 2.03, 2.27, 2.28, 2.28]}, "by_charge": {"+3": {"nearest_atoms_Å": {"O": [2.02, 2.02, 2.03, 2.15, 2.16, 2.16]}, "guest_off_its_site_Å": 0.02, "largest_move_of_a_host_atom_Å": 0.16, "the_cell's_moment_μB": 0, "highest_filled_orbital": {"eV": -0.08, "percent_on_the_guest": 0}, "lowest_empty_orbital": {"eV": 4.37, "percent_on_the_guest": 1}}, "+2": {"is_settled": false, "nearest_atoms_Å": {"O": [2.05, 2.05, 2.05, 2.14, 2.14, 2.15]}, "guest_off_its_site_Å": 0.14, "largest_move_of_a_host_atom_Å": 0.16, "percent_of_the_trapped_carrier_on_the_guest": 15}}}, "HSE06": {"moments_and_shares": "Hirshfeld's and Voronoi's, in our DFT code", "nearest_atoms_of_the_replaced_atom_Å": {"O": [2.04, 2.04, 2.05, 2.28, 2.28, 2.29]}, "by_charge": {"+3": {"is_settled": false, "nearest_atoms_Å": {"O": [2.03, 2.03, 2.03, 2.15, 2.16, 2.16]}, "guest_off_its_site_Å": 0.01, "largest_move_of_a_host_atom_Å": 0.15, "the_cell's_moment_μB": 0, "highest_filled_orbital": {"eV": -0.1, "percent_on_the_guest": 0}, "lowest_empty_orbital": {"eV": 5.51, "percent_on_the_guest": 1}}, "+2": {"is_settled": false, "nearest_atoms_Å": {"O": [2.06, 2.06, 2.06, 2.15, 2.16, 2.16]}, "guest_off_its_site_Å": 0.15, "largest_move_of_a_host_atom_Å": 0.16, "the_cell's_moment_μB": 1, "moment_on_the_guest_μB": 0.17, "highest_filled_orbital": {"eV": 4.54, "percent_on_the_guest": 14}, "lowest_empty_orbital": {"eV": 5.49, "percent_on_the_guest": 0}}}}, "DD-RSH-CAM": {"moments_and_shares": "Hirshfeld's and Voronoi's, in our DFT code", "nearest_atoms_of_the_replaced_atom_Å": {"O": [2.06, 2.06, 2.06, 2.28, 2.29, 2.3]}, "by_charge": {"+3": {"is_settled": false, "nearest_atoms_Å": {"O": [2.03, 2.03, 2.03, 2.14, 2.15, 2.15]}, "guest_off_its_site_Å": 0.02, "largest_move_of_a_host_atom_Å": 0.15, "the_cell's_moment_μB": 0, "highest_filled_orbital": {"eV": -0.08, "percent_on_the_guest": 0}, "lowest_empty_orbital": {"eV": 6.64, "percent_on_the_guest": 1}}, "+2": {"is_settled": false, "nearest_atoms_Å": {"O": [2.05, 2.06, 2.06, 2.14, 2.14, 2.14]}, "guest_off_its_site_Å": 0.17, "largest_move_of_a_host_atom_Å": 0.17, "the_cell's_moment_μB": 1, "moment_on_the_guest_μB": 0.14, "highest_filled_orbital": {"eV": 4.92, "percent_on_the_guest": 11}, "lowest_empty_orbital": {"eV": 6.63, "percent_on_the_guest": 0}}}}}, "structure": {"host": {"relaxed_in": "r²SCAN", "relaxed_by": "our DFT code", "cell": {"a": 5.137, "c": 13.801}, "sites": [["Li", "6a", 0, 0, 0], ["Ta", "6a", 0, 0, 0.2171], ["O", "18b", 0.0471, 0.3436, 0.286]], "starting_structure": "a measured one from the Crystallography Open Database"}, "defect_in_r²SCAN": {"supercell_vectors_Å": [[5.137, -8.898, 0.0], [-5.137, -8.898, 0.0], [-5.137, -2.966, -9.201]], "the_16_nearest_atoms_from_the_guest_by_charge_Å": {"+3": [["O", -0.93, -1.67, -0.65], ["O", 1.91, 0.04, -0.66], ["O", -0.99, 1.64, -0.65], ["O", 0.57, -1.39, 1.54], ["O", 0.92, 1.2, 1.54], ["O", -1.5, 0.21, 1.55], ["Ta", 0.0, 0.0, 3.1], ["Ta", -0.03, -3.12, 0.69], ["Ta", 2.71, 1.54, 0.69], ["Ta", -2.69, 1.59, 0.7], ["O", -3.18, 0.06, -0.63], ["O", 1.55, -2.78, -0.62], ["O", 1.64, 2.74, -0.63], ["O", 1.0, -1.3, -2.91], ["O", -1.64, -0.21, -2.91], ["O", 0.63, 1.53, -2.91]], "+2, not settled": [["O", 1.88, 0.04, -0.79], ["O", -0.91, -1.65, -0.8], ["O", -0.97, 1.62, -0.8], ["O", 0.95, 1.28, 1.42], ["O", -1.58, 0.2, 1.44], ["O", 0.64, -1.46, 1.44], ["Ta", 0.0, 0.0, 2.88], ["Ta", -0.02, -3.12, 0.53], ["Ta", 2.71, 1.55, 0.53], ["Ta", -2.7, 1.58, 0.53], ["O", -3.18, 0.06, -0.79], ["O", 1.55, -2.79, -0.79], ["O", 1.65, 2.75, -0.79], ["O", 1.0, -1.31, -3.07], ["O", -1.64, -0.21, -3.08], ["O", 0.64, 1.53, -3.08]]}}}, "notes": {"on all the methods": ["Charges from +3 to +1 were calculated, in a supercell of 80 atoms whose images lie 10.3 Å apart. There, at one mean-value k-point, away from Γ, VASP relaxed 16 defect structures with PBEsol, and then, with r²SCAN, the best at each charge that the defect held. A relaxation stops, often at its first step in the second functional, once it is predicted to gain under 4 meV more in the first or 8 meV in the second (16 after its first step), and that gain is counted. One that runs out of steps may have up to 50 meV left. The size correction (after Kumagai and Oba) uses a static permittivity of 34 to 39 by axis. Of the structures in PBEsol, 4 began from random distortions, at a charge of +3. Where PBEsol left other forms near the best there, the lowest few were relaxed in r²SCAN too. That stage found no clearly lower state that is counted.", "Only the nearest neighbours are listed, so longer bonds may be left out.", "Every value leaves out spin–orbit coupling, which in r²SCAN narrows the host's gap by 0.12 eV (3%). It is strong in the 5d shell of Hf, so any level or spin that involves that shell is less sure.", "The host was relaxed with its symmetry kept. On a coarser k-mesh that both codes took, VASP's gap with the supercell's PAW files differs from our DFT code's in HSE06 by −0.098 eV (−1.8%), and in DD-RSH-CAM by −0.198 eV (−3.0%). The conduction-band bottom is set by our DFT code's gap, so depths below it from VASP's cells would change by as much against VASP's own.", "DD-RSH-CAM's share of exact exchange comes from the electronic permittivity in r²SCAN, and wasn't made self-consistent. Fitted to the screening in the random-phase approximation on r²SCAN's bands, its inverse range is 1.42 Å⁻¹.", "The search can still miss a lower structure. In 91 settled defects of a random sample, twelve further random starting structures at each charge that they held lowered the least energy at some Fermi level by over 0.1 eV in 11, in r²SCAN's first supercell. The median of those falls was 0.4 eV (17% of the gap), and the largest 1.9 eV. Counting unstable charges too, 27 of 424 states fell by over 0.1 eV. This record's values include no such further random structures.", "To scale any error here, 0.1 eV is 1.8% of this crystal's gap in HSE06. The tests and other runs of ours that the methods' notes cite mostly used earlier builds of the programs."], "on r²SCAN": ["Aligned by the mean electrostatic potential, HSE06's valence-band top lies 0.72 eV below r²SCAN's, and its conduction-band bottom 0.38 eV above r²SCAN's, whose gap is 4.33 eV with the supercell's settings. Unless it is said below, a deep level stays put while those edges move, so its depth changes by that edge's shift.", "With r²SCAN, VASP also relaxed the states that are stable or nearly so in a larger supercell, of 190 atoms whose images lie 13.7 Å apart, and corrected them likewise. That changed their energies by +0.11 eV at +3 and +0.07 eV at +2 with the electron trapped. The results include those changes, while the structures and the relaxation that follows a capture are the first cell's. Any other charge takes the change of the nearest one that was repeated without a trapped carrier. Counting from the valence-band top, the first cell alone gave (+3/+2) at 4.93 eV; (+2/+1) not settled; (+1/0) not settled. Not all of that is settled. A still larger cell might move the formation energy by up to as much again, either way.", "It isn't known whether the defect can turn negative.", "At a charge of +3, it has 6 O at 2.02 to 2.16 Å, where Li had 6 O at 2.04 to 2.28 Å. At a charge of +2 the defect has the localised electron. 41% of its orbital is on one Ta, with 15% on one Hf nearby. The Ta's 6 bonds to O, of 1.87 to 2.17 Å, change by between −0.02 and +0.05 Å.", "The following capture's numbers are only for information, and aren't settled, since the energy of one of its two charges isn't. At a charge of +2 the defect can capture a hole from the valence-band top, which frees 4.90 eV. The atoms then move, by 2.8 amu^½ Å in mass-weighted distance, and give 0.93 eV to phonons, so the emission peaks at 3.97 eV. Of that relaxation, 0.38 eV is the correction for the cell's size, mostly for the ions' polarisation beyond it. The motion and its forces are only those within the cell. By the forces that set off that motion, the phonons' mean energy is 75 meV, and so the Huang–Rhys factor is 12. That makes the band 0.62 eV wide at half its height in the cold, and 0.66 eV at 300 K. The two states' parabolas cross 4.3 eV up, which is the classical barrier to capture without light. Any error in HSE06's gap passes into these energies.", "Where Hf has a partly filled d or f shell, its levels are less sure, since r²SCAN misplaces such a shell.", "At a charge of +2 the electron is loosely trapped. In our tests such ones came out up to 1.1 eV deeper than in HSE06, so that charge's energy and levels aren't settled. Whether a charge more negative than +2 is stable isn't known, since that turns on an energy that this method can't give.", "These numbers aren't settled, and are only for information. With the Fermi level at the valence-band top, the formation energy came out at −6.80 eV at a charge of +2, −1.43 eV or less at +1 and 3.99 eV or less at 0. A bound isn't a run's energy, but that of the next charge with a weakly bound carrier added. A localised carrier's energy is from an orbital of the distorted cell without it, and moves with its band edge from r²SCAN to HSE06. Counted from the valence-band top, the runs put the level (+3/+2) at 4.90 eV.", "O₂ is taken as no richer than at 1000 K and 1 bar, and all else is at 0 K. With the Fermi level less than 3.90 eV above the valence-band top its energy is below zero, so it would form until it had pushed the Fermi level back.", "In such a compound of Ta, HSE06's gap may be too wide as well as too narrow, and the levels' depths err with it. The edges' error also passes into the formation energies of charged states, and of those with a shallow or localised carrier.", "The chemical potentials rest on energies at 0 K in r²SCAN, by our DFT code, of the elements, the host and any competing phases, each relaxed within its symmetry and searched for lower magnetic states in small cells. Those phases were picked from lists of known and predicted crystals by earlier calculations and learned potentials' estimates, so one may have been missed. Unmeasured cells that seem to be only the host with a little of the guest weren't counted.", "The potentials depend on a compound of which our lists have no measured structure. If it isn't really so stable, the defect would usually cost less."], "on HSE06": ["Our DFT code then relaxed the perfect cell and two of the defect's structures in HSE06, on the same lattice. The perfect cell's atoms moved by up to 0.02 Å, which gained 0.08 eV, and the defect's structures were given the same moves beforehand. The valence-band top and the gap of 5.43 eV are HSE06's by our DFT code for the crystal's own cell, whose atoms were relaxed likewise, but on a k-mesh and with its symmetry kept. That narrowed the gap by 0.01 eV.", "At each structure's end our DFT code searched for a lower electronic state, with the net spin free. The atoms were held in that search, so it can miss a state that is lower only once they have moved. For the states that count it found none more than 0.03 eV lower.", "With r²SCAN, VASP also relaxed the states that are stable or nearly so in a larger supercell, of 190 atoms whose images lie 13.7 Å apart, and corrected them likewise. That changed their energies by +0.11 eV at +3 and +0.07 eV at +2. HSE06 wasn't run in that cell, and its energies at those charges are given the same changes. Any other charge takes the change of the nearest one that was repeated without a trapped carrier. Where its own electron is spread and not trapped, that state takes the change of the one without it.", "As the Fermi level rises through the gap, the defect's charge seems to go from +3 to +2, then +1, then 0. (+3/+2) lies 5.17 eV above the valence-band top and 0.26 eV below the conduction-band bottom. (+2/+1) isn't settled: at a charge of +1, a further electron may well be held like the one before it, but this method can't show by how much. (+1/0) isn't settled: at a charge of +1, a further electron may well be held like the one before it, but this method can't show by how much. It isn't known whether the defect can turn negative.", "Counting from the valence-band top, the study from r²SCAN's energies, in HSE06's gap of 5.44 eV on r²SCAN's structure, has (+3/+2) at 4.90 eV; (+2/+1) not settled; (+1/0) not settled. That study's energy at a charge of +2 isn't plain r²SCAN's, whose self-interaction tends to spread a carrier. The trapped electron's energy is taken from its orbital, as calculated in the same structure without that carrier. Not all of that study's levels are settled.", "At a charge of +3, it has 6 O at 2.03 to 2.16 Å, where Li had 6 O at 2.05 to 2.29 Å. At a charge of +2, with one unpaired electron and 56% of the atoms' spin on one Ta and one Hf, it has 6 O at 2.06 to 2.16 Å, where Li had 6 O at 2.05 to 2.29 Å.", "The defect's own relaxation in HSE06 gained 0.02 eV at +3 and 0.01 eV at +2. With self-interaction taken out, the study in r²SCAN traps an electron 0.54 eV from the conduction-band bottom, at a charge of +2. Methods can differ by half an eV or more on such a carrier, even on one structure.", "At a charge of +2 the defect can capture a hole from the valence-band top, which frees 5.17 eV. The atoms then move, by 2.8 amu^½ Å in mass-weighted distance, and give 1.07 eV to phonons, so the emission peaks at 4.10 eV. Of that relaxation, 0.39 eV is the correction for the cell's size, mostly for the ions' polarisation beyond it. The motion and its forces are only those within the cell. By the forces that set off that motion, the phonons' mean energy is 75 meV, and so the Huang–Rhys factor is 14. That makes the band 0.67 eV wide at half its height in the cold, and 0.71 eV at 300 K. The two states' parabolas cross 3.9 eV up, which is the classical barrier to capture without light. Any error in HSE06's gap passes into these energies. Stiff modes rule the phonons' mean energy, so the Huang–Rhys factor is a lower bound. This isn't the light of a transition within Hf's own d or f shells, which wasn't calculated. This hybrid's light, as it's calculated here, wasn't checked against measurement.", "Where Hf has a partly filled d or f shell, its levels are less sure, since its starting structures and spins come from semilocal functionals, and a hybrid too can misplace such a shell.", "In such a compound of Ta, HSE06's gap may be too wide as well as too narrow, and the levels' depths err with it."], "on DD-RSH-CAM": ["Our DFT code then relaxed the perfect cell and two of the defect's structures in DD-RSH-CAM, on the same lattice. The perfect cell's atoms moved by up to 0.04 Å, which gained 0.30 eV, and the defect's structures were given the same moves beforehand. The valence-band top and the gap of 6.54 eV are DD-RSH-CAM's by our DFT code for the crystal's own cell, whose atoms were relaxed likewise, but on a k-mesh and with its symmetry kept. That narrowed the gap by 0.01 eV. DD-RSH-CAM's share of exact exchange falls from 100% at short range to 22% at long range, which is the inverse of the crystal's electronic permittivity, and is half way between at 0.3 Å. Where a band edge is made of d levels whose shell isn't full, DD-RSH-CAM's gap can be far too wide: by 1 to 3 eV in the monoxides from MnO to NiO (Liu et al., 2020, J. Phys.: Condens. Matter 32, 015502). In our tests it is 0.7 eV too wide in TiO₂, whose shell is empty, and in LiCoO₂, whose cobalt has no moment, it is 6.5 eV where HSE06 gives 4.2.", "At each structure's end our DFT code searched for a lower electronic state, with the net spin free. The atoms were held in that search, so it can miss a state that is lower only once they have moved. For the states that count it found none more than 0.03 eV lower.", "With r²SCAN, VASP also relaxed the states that are stable or nearly so in a larger supercell, of 190 atoms whose images lie 13.7 Å apart, and corrected them likewise. That changed their energies by +0.11 eV at +3 and +0.07 eV at +2. DD-RSH-CAM wasn't run in that cell, and its energies at those charges are given the same changes. Any other charge takes the change of the nearest one that was repeated without a trapped carrier. Where its own electron is spread and not trapped, that state takes the change of the one without it.", "As the Fermi level rises through the gap, the defect's charge seems to go from +3 to +2, then +1, then 0. (+3/+2) lies 5.98 eV above the valence-band top and 0.56 eV below the conduction-band bottom. (+2/+1) isn't settled: at a charge of +1, a further electron may well be held like the one before it, but this method can't show by how much. (+1/0) isn't settled: at a charge of +1, a further electron may well be held like the one before it, but this method can't show by how much. It isn't known whether the defect can turn negative.", "Counting from the valence-band top, the study from r²SCAN's energies, in HSE06's gap of 5.4 eV, has (+3/+2) at 4.90 eV; (+2/+1) not settled; (+1/0) not settled. That puts (+3/+2) 0.54 eV below HSE06's conduction-band bottom. That study's energy at a charge of +2 isn't plain r²SCAN's, whose self-interaction tends to spread a carrier. The trapped electron's energy is taken from its orbital, as calculated in the same structure without that carrier. Not all of that study's levels are settled.", "At a charge of +3, it has 6 O at 2.03 to 2.15 Å, where Li had 6 O at 2.06 to 2.29 Å. At a charge of +2, with one unpaired electron and 46% of the atoms' spin on one Ta, it has 6 O at 2.05 to 2.14 Å, where Li had 6 O at 2.06 to 2.29 Å.", "The defect's own relaxation in DD-RSH-CAM gained 0.05 eV at +3 and 0.04 eV at +2. With self-interaction taken out, the study in r²SCAN traps an electron 0.54 eV from the conduction-band bottom, at a charge of +2. Methods can differ by half an eV or more on such a carrier, even on one structure.", "At a charge of +2 the defect can capture a hole from the valence-band top, which frees 5.98 eV. The atoms then move, by 2.7 amu^½ Å in mass-weighted distance, and give 1.16 eV to phonons, so the emission peaks at 4.82 eV. Of that relaxation, 0.39 eV is the correction for the cell's size, mostly for the ions' polarisation beyond it. The motion and its forces are only those within the cell. By the forces that set off that motion, the phonons' mean energy is 80 meV, and so the Huang–Rhys factor is 15. That makes the band 0.72 eV wide at half its height in the cold, and 0.75 eV at 300 K. The two states' parabolas cross 5.0 eV up, which is the classical barrier to capture without light. Any error in DD-RSH-CAM's gap passes into these energies. Stiff modes rule the phonons' mean energy, so the Huang–Rhys factor is a lower bound. This isn't the light of a transition within Hf's own d or f shells, which wasn't calculated. This hybrid's light, as it's calculated here, wasn't checked against measurement.", "Where Hf has a partly filled d or f shell, its levels are less sure, since its starting structures and spins come from semilocal functionals, and a hybrid too can misplace such a shell."]}, "run_times": ["HSE06 single point, with a search for lower states, in our DFT code, 2 runs (80 atoms): 142 to 482 s each on 8 vCPUs (AMD EPYC).", "HSE06 relaxation, with a search for lower states, in our DFT code, 3 runs (80 atoms): 239 to 3,542 s each on 8 vCPUs (AMD EPYC, Intel Xeon).", "HSE06 band edges of the host in our DFT code (10 atoms): 16 s on 16 vCPUs (AMD EPYC).", "HSE06 relaxation of the host's own cell in our DFT code (10 atoms): 72 s on 8 vCPUs (Intel Xeon).", "HSE06 band edges of the host in our DFT code (10 atoms): 183 s on 8 vCPUs (Intel Xeon).", "DD-RSH-CAM single point, with a search for lower states, in our DFT code, 2 runs (80 atoms): 262 to 613 s each on 8 vCPUs (AMD EPYC).", "DD-RSH-CAM relaxation, with a search for lower states, in our DFT code, 3 runs (80 atoms): 610 to 9,070 s each on 8 vCPUs (AMD EPYC, Intel Xeon).", "DD-RSH-CAM band edges of the host in our DFT code (10 atoms): 32 s on 16 vCPUs (AMD EPYC).", "DD-RSH-CAM relaxation of the host's own cell in our DFT code (10 atoms): 115 s on 8 vCPUs (AMD EPYC).", "DD-RSH-CAM band edges of the host in our DFT code (10 atoms): 120 s on 8 vCPUs (AMD EPYC).", "HSE06 single point of a reference in our DFT code, 2 runs (1 to 2 atoms): 10 to 61 s each on 8 vCPUs (AMD EPYC).", "r²SCAN single point, with a search for lower states, in our DFT code, 3 runs (80 atoms): 46 to 76 s each on 8 vCPUs (AMD EPYC, Intel Xeon).", "r²SCAN single point of a reference in our DFT code, 2 runs (1 to 2 atoms): 3 to 7 s each on 8 vCPUs (AMD EPYC)."]}